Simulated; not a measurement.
{"formula": "Na3Li3CdCl8", "space_group": "R-3m", "property": "Bader charges", "method": {"name": "r²SCAN, with Bader's analysis of the density", "program": "our DFT code", "known_error": "In our tests on over 100 crystals, our DFT code's and VASP's mean charges of an element differed by 0.01 e in the median, and by about 0.3 e at most, in perchlorates, where our DFT code's match a calculation with all the electrons."}, "notes": ["Sites are numbered by element in the order of the structure's list, and are given only where an element's atoms differ by 0.05 e or more.", "A Bader charge is not an oxidation state: in a salt it's usually smaller, and in an alloy it also counts how the atoms share the space.", "Our own script averages the atoms' charges, and gives any maximum of the density on a bond between two like atoms of a non-metal or metalloid to those atoms.", "The remaining notes are on the crystal's structure and ground state.", "The gap of a halide in r²SCAN is typically 25 to 35% too narrow, by our tests."], "values": {"mean_charges_e": {"Na": 0.88, "Li": 0.92, "Cd": 1.2, "Cl": -0.82}, "charges_of_unlike_sites_e": {"Cl1": -0.9, "Cl2": -0.8}, "mean_basin_volumes_Å3": {"Na": 9.0, "Li": 3.8, "Cd": 15.5, "Cl": 32.3}}, "structure": {"cell": {"a": 7.547, "c": 19.084}, "sites": [["Na", "9d", 0.5, 0, 0.5], ["Li", "9e", 0.5, 0, 0], ["Cd", "3a", 0, 0, 0], ["Cl", "6c", 0, 0, 0.2568], ["Cl", "18h", 0.1658, 0.8342, 0.5902]], "relaxed_in": "r²SCAN", "starting_structure": "a calculated one from the Alexandria database"}, "ground_state": {"method": "r²SCAN", "program": "our DFT code", "energy_above_hull_meV_per_atom": 12, "magnetic_order": "none"}, "run_times": {"this_property": ["Our DFT code, r²SCAN single point with Bader charges (15 atoms, 5×5×5 k-mesh): 11 s on 4 vCPUs (Intel Xeon)."]}}